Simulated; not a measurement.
{"formula": "SrSc2O4", "space_group": "Pnma", "property": "electronic permittivity and Born charges", "method": {"name": "HSE06 perturbation theory, with the ions held, on the structure from r²SCAN", "program": "our DFT code", "known_error": "In our tests of HSE06 on 19 crystals without moments, the electronic permittivity was typically 2% from the measured one, and at worst 35% too low."}, "notes": ["The indices and the reflectance, at normal incidence, hold well below the gap and above the vibrations, and the polarisability is by Clausius and Mossotti's relation. A single permittivity is a mean over directions, and the single index and the reflectance follow from the mean electronic permittivity. The principal indices are listed lowest first, and the birefringence is their spread.", "Tensors have x along a and y in the plane of a and b, and a Born tensor is that of the atom at its site's listed position, with a row for each direction of the field. An element's sites are numbered in the structure's order.", "The structure's stability wasn't tested in HSE06.", "The remaining notes are on the crystal's structure and ground state.", "The gap in r²SCAN is typically 20 to 30% too narrow, by our tests."], "caution": "The crystal's structure or ground state is in some doubt; see the notes after the results.", "values": {"electronic_permittivity": 3.89, "refractive_index": 1.97, "principal_refractive_indices": [1.944, 1.973, 1.998], "birefringence": 0.054, "reflectance_below_the_gap": 0.107, "electronic_polarisability_Å3_per_formula_unit": 10.2, "electronic_permittivity_tensor": [[3.78, 0, 0], [0, 3.99, 0], [0, 0, 3.89]], "born_charges_e": [{"site": "Sr", "mean": 2.51, "tensor": [[2.7, 0, 0.05], [0, 2.32, 0], [0.08, 0, 2.51]]}, {"site": "Sc1", "mean": 3.73, "tensor": [[3.32, 0, -0.17], [0, 3.94, 0], [-0.11, 0, 3.93]]}, {"site": "Sc2", "mean": 3.68, "tensor": [[3.44, 0, -0.31], [0, 4.1, 0], [-0.18, 0, 3.49]]}, {"site": "O1", "mean": -2.46, "tensor": [[-2.29, 0, -0.03], [0, -2.61, 0], [0.06, 0, -2.48]]}, {"site": "O2", "mean": -2.51, "tensor": [[-2.93, 0, -0.07], [0, -2.62, 0], [-0.09, 0, -1.97]]}, {"site": "O3", "mean": -2.44, "tensor": [[-2.26, 0, 0], [0, -2.61, 0], [-0.02, 0, -2.45]]}, {"site": "O4", "mean": -2.51, "tensor": [[-1.98, 0, 0.35], [0, -2.52, 0], [0.5, 0, -3.03]]}]}, "structure": {"cell": {"a": 9.696, "b": 3.186, "c": 11.296}, "sites": [["Sr", "4c", 0.2447, 0.25, 0.1536], ["Sc", "4c", 0.0697, 0.25, 0.39], ["Sc", "4c", 0.0787, 0.25, 0.8939], ["O", "4c", 0.0745, 0.25, 0.5738], ["O", "4c", 0.2925, 0.25, 0.8403], ["O", "4c", 0.3834, 0.25, 0.5204], ["O", "4c", 0.4783, 0.25, 0.2834]], "relaxed_in": "r²SCAN", "starting_structure": "a calculated one from the Alexandria database"}, "ground_state": {"method": "r²SCAN", "program": "our DFT code", "energy_above_hull_meV_per_atom": 0, "magnetic_order": "none"}, "notes_on_the_results": {"notes": ["The remaining notes are on the crystal's structure and ground state.", "Only estimates put some other structures of this formula higher, so one may still be lower. They rest partly on a stored DFT result in ABINIT's r²SCAN, shifted by a fit to the scale of our DFT code's r²SCAN, and partly on a structure that a learned potential relaxed, and DFT didn't."]}, "run_times": {"this_property": ["Our DFT code, HSE06 single point (28 atoms, 8 k-points): 33 s on 16 vCPUs (AMD EPYC).", "Our DFT code, HSE06 DFPT permittivity and Born charges with their ground state (28 atoms, 8 k-points): 5.9 min on 16 vCPUs (AMD EPYC).", "Together these used 1.7 vCPU-hours."]}}